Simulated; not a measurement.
{"formula": "Ca2IrAu3Ga4", "space_group": "P-4m2", "property": "electric field gradients and quadrupole couplings", "method": {"name": "r²SCAN", "program": "dft", "known_error": "These runs use's own PAW data, which differ from the ground state's."}, "notes": ["The gradients are for atoms at rest. Vzz is the tensor's principal value of largest size. A coupling is the size of eQVzz/h, for the isotope's tabulated quadrupole moment Q (Stone, IAEA, INDC(NDS)-0833, 2021). A site's number counts its element's sites in the structure's order.", "Spin–orbit coupling is left out, which can move the gradients at and beside Ir and Au. In our tests it moved some heavy elements' by next to nothing, and Bi's in Bi₂Se₃ by over half."], "caution": "Some of these results are doubtful; see the notes after them.", "values": {"sites": {"Ca": {"Vzz_1e21_V_per_m2": 0.85, "asymmetry": 0.57, "isotope": "43Ca", "quadrupole_coupling_size_MHz": 0.839, "highest_NQR_line_MHz": 0.174}, "Ir": {"Vzz_1e21_V_per_m2": null}, "Au1": {"Vzz_1e21_V_per_m2": 16.9, "asymmetry": 0.0, "Vzz_axis": "along c", "isotope": "197Au", "quadrupole_coupling_size_MHz": 224, "highest_NQR_line_MHz": 112}, "Au2": {"Vzz_1e21_V_per_m2": -11.3, "asymmetry": 0.2, "Vzz_axis": "along c (towards a neighbouring Ga)", "isotope": "197Au", "quadrupole_coupling_size_MHz": 149, "highest_NQR_line_MHz": 75.1}, "Ga1": {"Vzz_1e21_V_per_m2": -4.32, "asymmetry": 0.0, "isotope": "69Ga", "quadrupole_coupling_size_MHz": 17.9, "highest_NQR_line_MHz": 8.94}, "Ga2": {"Vzz_1e21_V_per_m2": -4.08, "asymmetry": 0.0, "isotope": "69Ga", "quadrupole_coupling_size_MHz": 16.9, "highest_NQR_line_MHz": 8.44}, "Ga3": {"Vzz_1e21_V_per_m2": 5.82, "asymmetry": 0.39, "isotope": "69Ga", "quadrupole_coupling_size_MHz": 24.1, "highest_NQR_line_MHz": 12.3}}}, "structure": {"cell": {"a": 4.153, "c": 11.213}, "sites": [["Ca", "2g", 0, 0.5, 0.2463], ["Ir", "1a", 0, 0, 0], ["Au", "1b", 0.5, 0.5, 0], ["Au", "2g", 0, 0.5, 0.6445], ["Ga", "1c", 0.5, 0.5, 0.5], ["Ga", "1d", 0, 0, 0.5], ["Ga", "2g", 0, 0.5, 0.8702]], "relaxed_in": "r²SCAN", "starting_structure": "a calculated one from the Alexandria database"}, "ground_state": {"method": "r²SCAN", "program": "dft", "energy_above_hull_meV_per_atom": 40, "magnetic_order": "none"}, "notes_on_the_results": {"notes": ["In 10²¹ V/m², Vzz comes out as −1.3 (asymmetry 0.00) at Ir. That isn't given as a value, since it changes much with the k-points.", "By Löwdin's projections in the DFT code, Au1's d orbitals hold 9.53 electrons, and dxy + dx²−y² − (dxz + dyz)/2 − dz² is −0.04, with z along the axis of Vzz; Au2's d orbitals hold 9.57 electrons, and dxy + dx²−y² − (dxz + dyz)/2 − dz² is +0.02, with z along the axis of Vzz. These counts move charge from anions to cations, so they compare only between sites with like neighbours, and to about 0.03 electron. A positive imbalance makes Vzz more positive, but uneven p orbitals, which aren't counted, often outweigh it.", "The gradient at Au1 and Au2 is less sure than the known error says. Those of linear gold(I) were 11 to 38% too small, and those of square-planar gold(III) up to 1.9 mm/s off, most of all where the measured one is near zero.", "At Ca, Ga1, Ga2 and Ga3, a coarser mesh of k-points may change the gradient by up to a quarter, or by 0.04 × 10²¹ V/m² where it is small."]}, "run_times": {"this_property": ["r²SCAN single point with electric field gradients (10 atoms, 1,960 k-points): 3.3 min on 4 vCPUs (Intel Xeon).", "r²SCAN single point with electric field gradients on a coarser k-mesh as a check (10 atoms, 968 k-points): 65 s on 4 vCPUs (Intel Xeon).", "r²SCAN single point (10 atoms, 432 k-points): 62 s on 4 vCPUs (Intel Xeon).", "Together these used 22 vCPU-minutes."]}}